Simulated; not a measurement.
{"formula": "YSbS3", "space_group": "P2_1/m", "property": "point defect", "of": {"defect": "Pm on Y's site"}, "method": {"name": "r²SCAN+rVV10 supercell at one k-point, searched from several starting structures in PBEsol, corrected for its size, and set against HSE06's band edges, with the 4f electrons of Pm held in the core, as many as Pm³⁺ has", "program": "VASP 6.6.1, with our DFT code for the band edges and the permittivity, and pydefect 0.10.1 for the correction", "known_error": "This sort of defect wasn't checked systematically, but donors' levels deeper than 0.1 eV were 0.4 eV from measured ones on average, and anion vacancies' 0.6 eV; any level at which the 4f shell of Pm gains or loses an electron is missing, and so is any charge that needs one; formation energies were 0.5 eV off for Schottky and Frenkel pairs, nearly all in halides, and a like calculation of neutral oxygen vacancies was 0.8 eV off."}, "notes": ["Charges from +2 to −2 were calculated, in a supercell of 50 atoms whose images lie 11.0 Å apart. There, at one mean-value k-point, away from Γ, VASP relaxed 16 defect structures with PBEsol, and then, with r²SCAN+rVV10, the best at each charge that the defect held. A relaxation stops, often at its first step in the second functional, once it is predicted to gain under 4 meV more in the first or 8 meV in the second, and that gain is counted. One that runs out of steps may have up to 50 meV left. The size correction (after Kumagai and Oba) uses a static permittivity of 14 to 41 by axis.", "The 4f electrons of Pm are held in the core, so any band edge, level or trapping that they would bring is left out.", "An electron that might trap itself beside it wasn't sought. Only the nearest neighbours are listed, so longer bonds may be left out.", "The remaining notes are on the crystal's structure and ground state.", "Without spin–orbit coupling, a narrow gap in r²SCAN+rVV10 of a compound of Sb, Te, Hg or Tl can be too wide as well as too narrow."], "caution": "Some of these results are doubtful; see the notes after them.", "structure": {"cell": {"a": 7.529, "b": 3.992, "c": 7.664, "beta": 94.54}, "sites": [["Y", "2e", 0.0853, 0.25, 0.241], ["Sb", "2e", 0.4096, 0.25, 0.8234], ["S", "2e", 0.1298, 0.25, 0.6258], ["S", "2e", 0.462, 0.25, 0.3345], ["S", "2e", 0.8115, 0.25, 0.9727]], "relaxed_in": "r²SCAN+rVV10", "starting_structure": "a calculated one from the Alexandria database"}, "values": {"host_band_gap_eV": 1.38, "stable_charges": [0], "transition_levels": [], "formation_energy_with_fermi_level_at_valence_band_top_eV": {"+2": 0.83, "0": 0.13}, "formation_energy_with_fermi_level_in_mid_gap_eV": 0.13, "growth_for_these_energies": {"favours_the_defect": "most", "chemical_potentials_from_elements_at_0_K_eV": {"Pm": -5.97, "Y": -5.89}, "in_equilibrium_with": ["the phases into which the crystal would decompose, in its place", "solid Y₂S₃ from the Materials Project", "solid PmY₃S₆ (structure by analogy)"]}}, "ground_state": {"method": "r²SCAN+rVV10", "program": "our DFT code", "energy_above_hull_meV_per_atom": 32, "magnetic_order": "none"}, "notes_on_the_results": {"notes": ["Aligned by the mean electrostatic potential, HSE06's valence-band top lies 0.24 eV below r²SCAN+rVV10's, and its conduction-band bottom 0.18 eV above r²SCAN+rVV10's, whose gap is 0.96 eV with the supercell's settings. These values leave out spin–orbit coupling, which narrows the ground state's gap by 0.02 eV. Unless it is said below, a deep level stays put while those edges move, so its depth changes by that edge's shift.", "The defect is neutral at every Fermi level, with no level in the gap. No positive state was found to be stable in the gap (though the crossing (+2/0) lies only 0.35 eV inside the valence band).", "At a charge of 0, it has 7 S at 2.80 to 2.93 Å, where Y had 7 S at 2.73 to 2.94 Å.", "At a charge of +2 it or the atoms near it can rearrange, but the best such structure that was found misses being stable by 0.69 eV where it comes nearest: it has 7 S at 2.75 to 2.90 Å, where Y had 7 S at 2.73 to 2.94 Å, and lies 0.4 Å off the site, and two S have formed a bond of 2.13 Å.", "These energies put the crystal 32 meV per atom above its competing phases of other formulas, so it is taken as level with them, which narrows the chemical potentials' range or fixes them.", "The remaining notes are on the crystal's structure and ground state.", "The crystal's relaxation moved far from the starting structure.", "The crystal's strongest bonds, judged by their lengths, formed layers before its relaxation, and now form a three-dimensional network."]}, "run_times": {"this_property": ["Our DFT code, r²SCAN single point, 2 runs (10 atoms): 9 s (40 k-points) and 15 s (168 k-points) on 4 vCPUs (AMD EPYC).", "Our DFT code, r²SCAN single point with band energies (10 atoms, 40 k-points, bands at 93 k-points): 6 s on 16 vCPUs (AMD EPYC).", "Our DFT code, r²SCAN single point with band energies (10 atoms, 40 k-points, bands at 11 k-points): 7 s on 4 vCPUs (AMD EPYC).", "Our DFT code, HSE06 single point with band energies (10 atoms, 72 k-points, bands at 1 k-point): 77 s on 16 vCPUs (Intel Xeon).", "Our DFT code, r²SCAN single point with band energies (10 atoms, 96 k-points, bands at 4 k-points): 10 s on 4 vCPUs (Intel Xeon).", "Our DFT code, r²SCAN DFPT Γ-point phonons, permittivity and Born charges with their ground state (10 atoms, 90 k-points, further k-points of its own for the field's response): 66 s on 16 vCPUs (Intel Xeon).", "pydefect, finite-size charge corrections, 14 runs: 2 s each on 4 vCPUs (Intel Xeon), summing to 28 s.", "Its runs, timed or not, include those on the perfect crystal, and any on an element, but not those behind its hull of competing phases."]}}